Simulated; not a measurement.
{"defect": "interstitial Ga", "place": "5.4 Å into the amorphous InGa₃Zn₂O₈ from interface 2, amorphous InGa₃Zn₂O₈ over amorphous HfO₂", "stack": "amorphous HfO₂ on amorphous InGa₃Zn₂O₈", "series": ["interstitial Ga in a stack of amorphous HfO₂ on amorphous InGa₃Zn₂O₈, by its depth at interface 2, amorphous InGa₃Zn₂O₈ over amorphous HfO₂"], "model": "The clean cell has 260 atoms and is 11.0 × 11.0 Å in the plane. It repeats 14 Å of amorphous InGa₃Zn₂O₈ and 12 Å of amorphous HfO₂, with no vacuum. The periodic stack has 14 Å of amorphous InGa₃Zn₂O₈ and 12 Å of amorphous HfO₂, with two abrupt interfaces and no hydrogen. Both glasses were melted and quenched together, with walls to keep their cations from mixing, on the learned potential NEP89, and then annealed on the learned potential PET-MAD, while a restraint kept the layers from polarising along the normal. This one was chosen from 8 that r²SCAN relaxed, by their energies, gaps, built-in fields and odd coordinations. It was quenched as InGaZnO₄, and Ga then replaced half of the In, evenly in depth and on the sites with fewer neighbours. r²SCAN aged it by keeping whichever of 601 local disturbances lowered it, and relaxed its atoms and its period at a fixed area. The glass rearranged on that replacement, with atoms moving by up to 2.3 Å, so a site may have other neighbours than in the InGaZnO₄ stack. It is one model of many possible local structures.", "method": "Plane-wave PAW DFT in our DFT code, with waves that fade out about a cutoff of 510 eV and end at 561, the one k-point (¼, ¼, ¼) and 0.01 eV of Gaussian smearing. The meta-GGA r²SCAN and the screened hybrid HSE06 each relaxed all the atoms, at a fixed lattice. The learned potential PET-MAD, which knows no charge, relaxed 128 starts near this site and proposed 31 forms. Rough neutral single points, and then the relaxed states' orbitals, suggested which charges could be stable with the Fermi level between about -0.1 and 3.1 eV on HSE06's scale below. No charge past ±4 was tried, nor past ±2 in a cell that differs from the clean one only by an O atom or an added H. r²SCAN relaxed the likeliest forms, and some that were built by rule, with the charge +3, +2, +1 or 0. In each charge that it held, it also relaxed any new form among the lowest two that another learned potential found from those forms and 32 or more distortions. That search had two rounds, whose starts and forms are counted together, repeats included. The second had more and other distortions, and handed up to twice as many forms to r²SCAN. HSE06 relaxed the lowest of them and further starts, with the charge +3, +2, +1 or 0. Each charge's lowest state was then solved again, in every functional, with a free spin and a search for lower electronic states. A charge counts only if it stays at the defect. Its periodic images are removed by this study's own solution of Komsa and Pasquarello's model, with a Gaussian charge and a fitted dipole between layers of calculated permittivity, lined up at the far atoms. As a check, HSE06 relaxed each state again in a cell of twice the area, without that search. A layer's band edges are calculated apart, in the same functional on a k-mesh, and lined up by the potential at its inner atoms. They are the bulk material's, and lack a thin layer's confinement, though a monolayer's are those of the lone sheet. A crystal's have r²SCAN's shift from spin–orbit coupling, which nothing else has, and a glass's lie in the tails of its bands. No energy has vibrations or temperature.", "known_errors": "Against 10 measured levels of dangling bonds at Si and SiC under SiO₂, HSE06 was 0.58 eV off on average (28% of the gap). That failed our check, as it did no better between like cases than predicting no change. On Si its +1/0 levels were on average 0.31 eV too low (28%), and its 0/−1 levels 0.13 eV too high (12%). On SiC those of a C adatom over a second-layer C, which may not be the measured centre, were 2.01 eV too high (62%). Against 46 measured levels of main-group defects in bulk crystals, placed in the middle of such stacks' channels, HSE06 gave a value for 43, and was 0.13 eV off on average (7% of the gap). That missed our marks, but beat predicting no change between like cases. Against 24 measured levels of transition metals placed likewise, HSE06 was 0.18 eV off on average (13% of the gap). That passed our check. Against 9 measured levels in insulators, which are less surely assigned, HSE06 gave a value for 7, and was 0.54 eV off on average (8% of the insulator's calculated gap), mostly too low. That missed our marks, but beat predicting no change between like cases. Against 36 measured valence offsets at insulators, HSE06 was 0.73 eV off on average (36% of their size), mostly too low. That missed our marks, but beat predicting no change between like cases. HSE06's isotropic hyperfine couplings were a median of 22% from 9 measured ones. That missed our marks, but beat predicting no change between like cases. A 4×4 k-mesh moved r²SCAN's formation energies of seven defects by up to 0.03 eV (about 1%) in a stack on Si that is 12 Å wide, and a Si vacancy's by 0.18 eV (about 5%) in one of 11 Å. The search for forms had one round unless the method says two, and it can miss a lower one, above all in a glass. After one round, a harder search put some charge over 0.1 eV lower in r²SCAN in 18 of 70 random defects, by 0.55 eV on average (19% of those formation energies) and up to 1.3. After two, a third round did so in 8 of 50 others, by 0.47 eV on average (23% of those formation energies) and up to 1.0. A state with fewer than two unpaired electrons had our DFT code's light search for lower electronic states, and its standard one lowered none of 180 such states. In 139 defects, VASP's r²SCAN levels on the same structures differed by 0.02 eV on average (0.8% of the first layer's HSE06 gap).", "notes": ["In HSE06's charge +3, +2 and +1 the added atom has displaced one of the stack's own, which leaves Ga36 as the interstitial. ", "A cell of twice the area moves HSE06's energy of charge +3 by -0.18 eV, so the values aren't converged to better than that.", "A level within about 1 eV of an edge of amorphous InGa₃Zn₂O₈ may be that of a carrier which the glass traps by itself, beside the defect.", "In HSE06 the valence band of amorphous HfO₂ reaches into the gap of amorphous InGa₃Zn₂O₈, to 0.17 eV, so a level or a Fermi level under that lies in that band.", "At a level outside the gap of amorphous InGa₃Zn₂O₈, one of the two charges would in time give its carrier to those bands. It stays at the defect here, since this thin cell's gap is wider or its own atoms hold it."], "conventions": "Edges, levels and orbitals count from each functional's own valence edge of amorphous InGa₃Zn₂O₈, where that layer comes nearest to the defect. A formation energy has the Fermi level there, and exchanges atoms with α-Ga. A solid element has its r²SCAN structure, a dense k-mesh, and no spin unless it's Cr, Mn, Fe, Co or Ni. A hybrid's energy for a metal is a doubtful zero, as the program often warned there of an unstable state, and its search lowered Co and Ni by 0.1 to 0.3 eV an atom. Atoms keep their numbers in the clean stack. The near atoms' places count from the defect's centre, with z across the layers. Each is at its periodic image nearest that, so a bond may cross the cell's edge. An IAO charge is an atom's charge in our DFT code's intrinsic atomic orbitals. A distortion includes any shift of whole layers against each other, which so small a cell can exaggerate.", "band_edges_eV": {"HSE06": {"amorphous InGa₃Zn₂O₈": {"valence": 0.0, "conduction": 2.86}, "amorphous HfO₂": {"valence": 0.17, "conduction": 5.73}}, "HISS": {"amorphous InGa₃Zn₂O₈": {"valence": 0.0, "conduction": 3.81}, "amorphous HfO₂": {"valence": 0.24, "conduction": 6.6}}, "TASK": {"amorphous InGa₃Zn₂O₈": {"valence": 0.0, "conduction": 2.71}, "amorphous HfO₂": {"valence": 0.01, "conduction": 5.33}}, "r²SCAN": {"amorphous InGa₃Zn₂O₈": {"valence": 0.0, "conduction": 1.71}, "amorphous HfO₂": {"valence": 0.03, "conduction": 4.48}}}, "lowest held charges as the Fermi level rises through the gap of amorphous InGa₃Zn₂O₈": {"HSE06": ["+3", "+1"], "HISS": ["+3", "+1"], "TASK": ["+3", "+1"], "r²SCAN": ["+3"]}, "charge_transition_levels": [{"charges": "+3/+2", "eV": {"HSE06": 3.4, "HISS": 4.06, "TASK": 2.79, "r²SCAN": 2.41}, "against amorphous InGa₃Zn₂O₈": {"over the conduction edge": ["HSE06", "HISS", "TASK", "r²SCAN"]}, "in_HSE06": {"both_charges_can_be_the_lowest": false, "mass_weighted_distortion_angstrom_root_u": 12.4, "note": "The two charges differ in their bonds, so the distortion and any relaxation energy include that rebonding, which may have a barrier.", "from the edges of amorphous InGa₃Zn₂O₈, eV": {"over_valence": 3.4, "under_conduction": -0.54}, "from the edges of amorphous HfO₂, eV": {"over_valence": 3.23, "under_conduction": 2.32}, "at the fixed atoms of charge +2": {"vertical_level_eV": 0.99, "relaxation_energy_eV": 2.41}, "eV in a cell of twice the area": 3.58}}, {"charges": "+3/+1", "eV": {"HSE06": 2.83, "HISS": 3.45, "TASK": 2.2, "r²SCAN": 1.9}, "against amorphous InGa₃Zn₂O₈": {"in the gap": ["HSE06", "HISS", "TASK"], "over the conduction edge": ["r²SCAN"]}, "in_HSE06": {"both_charges_can_be_the_lowest": true, "mass_weighted_distortion_angstrom_root_u": 13.6, "note": "The two charges differ in their bonds, so the distortion and any relaxation energy include that rebonding, which may have a barrier.", "from the edges of amorphous InGa₃Zn₂O₈, eV": {"over_valence": 2.83, "under_conduction": 0.03}, "from the edges of amorphous HfO₂, eV": {"over_valence": 2.66, "under_conduction": 2.9}, "eV in a cell of twice the area": 2.94}}, {"charges": "+2/+1", "eV": {"HSE06": 2.25, "HISS": 2.83, "TASK": 1.61, "r²SCAN": 1.38}, "against amorphous InGa₃Zn₂O₈": {"in the gap": ["HSE06", "HISS", "TASK", "r²SCAN"]}, "in_HSE06": {"both_charges_can_be_the_lowest": false, "mass_weighted_distortion_angstrom_root_u": 5.9, "note": "The two charges differ in their bonds, so the distortion and any relaxation energy include that rebonding, which may have a barrier.", "from the edges of amorphous InGa₃Zn₂O₈, eV": {"over_valence": 2.25, "under_conduction": 0.61}, "from the edges of amorphous HfO₂, eV": {"over_valence": 2.08, "under_conduction": 3.47}, "at the fixed atoms of charge +1": {"vertical_level_eV": 0.75, "relaxation_energy_eV": 1.5}, "eV in a cell of twice the area": 2.3}}], "U = E(q+1) + E(q−1) − 2E(q), in eV, by q": {"+2": {"HSE06": -1.15, "HISS": -1.23, "TASK": -1.18, "r²SCAN": -1.03}}, "charge_states": [{"charge": "+3", "formation_energy_eV": {"HSE06": -8.64, "HISS": -10.6, "r²SCAN": -6.06}, "in_HSE06": {"net_spin_moment_mu_B": 0, "atoms": [{"atom": "Ga261", "bonds_angstrom": {"O181": 1.828, "O220": 1.848, "O69": 1.948, "O102": 1.958, "O222": 2.12}, "iao_charge": 1.07}, {"atom": "Ga8", "bonds_angstrom": {"O253": 1.834, "O112": 1.837, "O119": 1.872, "O211": 1.905}, "bond_angles_degrees": [94.9, 104.0, 107.6, 110.3, 114.9, 124.7], "iao_charge": 1.1, "iao_charge_in_the_clean_stack": 1.08}, {"atom": "O235", "bonds_angstrom": {"Ga36": 1.842, "Ga4": 1.875, "Zn42": 1.954}, "bond_angles_degrees": [108.3, 114.4, 119.8], "iao_charge": -0.89, "iao_charge_in_the_clean_stack": -0.94}, {"atom": "Ga13", "bonds_angstrom": {"O110": 1.856, "O102": 1.916, "O206": 1.967, "O107": 1.981, "O231": 2.011}, "iao_charge": 1.02, "iao_charge_in_the_clean_stack": 1.02}, {"atom": "O222", "bonds_angstrom": {"Ga36": 1.885, "Ga10": 1.914, "Ga261": 2.12}, "bond_angles_degrees": [85.4, 112.1, 114.3], "iao_charge": -0.76, "iao_charge_in_the_clean_stack": -0.77}, {"atom": "Ga14", "bonds_angstrom": {"O188": 1.842, "O185": 1.861, "O124": 1.942, "O236": 1.977, "O121": 2.117}, "iao_charge": 1.1, "iao_charge_in_the_clean_stack": 1.1}, {"atom": "O115", "bonds_angstrom": {"Ga4": 1.831, "Ga30": 1.905, "In34": 2.1}, "bond_angles_degrees": [111.5, 122.5, 126.0], "iao_charge": -0.79, "iao_charge_in_the_clean_stack": -0.78}, {"atom": "Ga20", "bonds_angstrom": {"O197": 1.833, "O83": 1.857, "O218": 1.882, "O82": 1.908}, "bond_angles_degrees": [82.9, 102.1, 103.2, 105.1, 116.8, 144.9], "iao_charge": 1.08, "iao_charge_in_the_clean_stack": 1.07}], "new_bonds_angstrom": {"Ga14–O121": 2.12, "Ga22–O68": 1.96, "Ga36–O123": 1.84, "Ga36–O235": 1.84, "O69–Ga261": 1.95, "O102–Ga261": 1.96, "O181–Ga261": 1.83, "O220–Ga261": 1.85, "O222–Ga261": 2.12}, "broken_bonds_angstrom": {"Ga8–O235": 2.84, "Ga13–O222": 2.47, "Ga14–O115": 3.14, "Ga20–O112": 2.83, "Ga22–O69": 3.11, "Ga36–O181": 4.05, "Ga36–O220": 3.38, "In38–O123": 3.31, "Ga40–O123": 3.46}, "largest_move_of_a_host_atom_angstrom": {"within 5 Å": 2.16, "beyond": 0.56}, "included_correction_for_periodic_images_eV": 0.44, "near_atoms_angstrom": {"Ga261": [0.13, -0.03, 0.08], "O102": [-1.57, 0.03, -0.9], "O181": [0.86, -0.95, -1.33], "O220": [-0.59, -0.95, 1.51], "O69": [1.87, 0.11, 0.93], "O222": [0.22, 2.07, 0.29], "Ga36": [1.47, 1.72, 1.66], "Ga13": [-1.8, 1.92, -1.12], "Zn43": [2.96, -0.01, -0.68], "In39": [-0.88, -1.49, -2.57], "O107": [-0.32, 2.01, -2.43], "Zn52": [-3.06, -0.88, 0.0], "Ga4": [0.04, -0.46, 3.17], "O133": [2.22, 1.59, -1.82], "In37": [-0.55, -3.1, 1.02], "Ga10": [0.96, 2.92, -1.25], "O206": [-2.39, 2.29, 0.72], "O235": [0.52, 1.35, 3.2], "O124": [-2.58, -3.06, 1.57], "O231": [-1.59, 3.92, -1.21], "O110": [-3.49, 2.03, -1.87], "O119": [-2.47, 1.36, 3.62], "O115": [-1.13, -1.27, 4.32], "O253": [-0.81, 4.1, 2.9], "Ga8": [-1.63, 2.97, 4.09], "Zn42": [1.28, 2.14, 4.82], "Ga30": [-0.61, -3.06, 4.71], "Ga14": [-3.4, -3.2, 3.33], "In34": [-2.79, -0.26, 5.13], "O188": [-4.11, -1.62, 3.95], "O112": [-0.48, 2.7, 5.49], "O185": [-2.12, -4.1, 4.33], "O236": [-4.94, -3.65, 2.17], "O211": [-3.25, 3.87, 4.54], "O83": [0.86, -4.89, 5.17], "O121": [-4.59, -4.39, 4.61], "O218": [1.67, 4.04, 7.08], "Ga20": [0.24, 5.18, 6.65], "O197": [-1.59, 5.34, 6.58], "O82": [0.63, -5.07, 8.36]}}, "change of HSE06's formation energy in a cell of twice the area, eV": -0.18, "higher_forms_without_the_electronic_search": {"r²SCAN": [{"eV_higher": 0.56, "net_spin_moment_mu_B": 0, "new_bonds_angstrom": {"Ga14–O121": 2.09, "Ga22–O68": 2.17, "Ga36–O203": 1.96, "Ga36–O235": 1.89, "In39–O204": 2.38, "Zn43–O245": 2.19, "O102–Ga261": 1.87, "O181–Ga261": 1.78, "O220–Ga261": 1.81, "O222–Ga261": 1.83}, "broken_bonds_angstrom": {"Ga8–O235": 2.64, "Ga14–O115": 3.1, "Ga20–O112": 2.6, "Ga36–O181": 3.87, "Ga36–O220": 3.52, "In38–O203": 3.3, "In39–O181": 3.06, "Zn43–O133": 3.03}}, {"eV_higher": 0.94, "net_spin_moment_mu_B": 0, "new_bonds_angstrom": {"Ga36–O235": 1.91, "Ga36–O253": 2.01, "In39–O204": 2.4, "O102–Ga261": 1.88, "O181–Ga261": 1.79, "O220–Ga261": 1.81, "O222–Ga261": 1.88}, "broken_bonds_angstrom": {"Ga13–O222": 2.37, "In26–O211": 3.1, "Ga36–O181": 4.27, "Ga36–O220": 3.4, "In39–O181": 2.88, "Zn43–O69": 3.0}}, {"eV_higher": 1.08, "net_spin_moment_mu_B": 0, "new_bonds_angstrom": {"Ga22–O68": 2.21, "Ga36–O235": 1.81, "In39–O204": 2.41, "O102–Ga261": 1.85, "O181–Ga261": 1.78, "O220–Ga261": 1.81, "O222–Ga261": 1.9}, "broken_bonds_angstrom": {"Ga8–O235": 2.79, "Ga13–O222": 2.52, "Ga20–O112": 2.48, "Ga36–O181": 3.82, "Ga36–O220": 3.13, "In39–O181": 2.82}}, {"eV_higher": 1.27, "net_spin_moment_mu_B": 0, "new_bonds_angstrom": {"Ga7–O86": 1.88, "Ga10–O231": 1.99, "Ga36–O235": 1.92, "In39–O204": 2.3, "O102–Ga261": 2.25, "O106–Hf162": 2.47, "O107–Ga261": 1.98, "O133–Ga261": 1.99, "O181–Ga261": 1.81, "O222–Ga261": 2.06, "O225–Ga261": 2.01}, "broken_bonds_angstrom": {"Ga7–O107": 3.08, "Ga7–O225": 2.59, "Ga8–O235": 2.81, "Ga20–O112": 2.63, "Ga36–O181": 2.84, "In39–O181": 3.14, "Zn43–O133": 3.13, "Zn44–O231": 2.59}}, {"eV_higher": 1.44, "net_spin_moment_mu_B": 0, "new_bonds_angstrom": {"Ga7–O86": 1.85, "Ga10–O231": 1.96, "In39–O204": 2.32, "Zn43–O245": 2.14, "O106–Hf162": 2.38, "O107–Ga261": 1.93, "O133–Ga261": 1.95, "O181–Ga261": 1.87, "O222–Ga261": 2.11, "O225–Ga261": 1.91}, "broken_bonds_angstrom": {"Ga7–O107": 3.17, "Ga7–O225": 2.71, "In39–O181": 3.11, "Zn43–O133": 3.43, "Zn44–O231": 2.59}}]}}, {"charge": "+2", "formation_energy_eV": {"HSE06": -5.24, "HISS": -6.53, "r²SCAN": -3.65}, "in_HSE06": {"net_spin_moment_mu_B": 1, "atoms": [{"atom": "Ga261", "bonds_angstrom": {"O181": 1.796, "O220": 1.803, "O222": 1.87, "O102": 1.877}, "bond_angles_degrees": [101.1, 102.9, 104.4, 112.6, 115.0, 118.0], "iao_charge": 1.06}, {"atom": "Ga36", "bonds_angstrom": {"O69": 1.848, "O222": 1.891, "O235": 1.893}, "bond_angles_degrees": [94.8, 104.6, 111.2], "iao_charge": 0.8, "iao_charge_in_the_clean_stack": 1.08}, {"atom": "Ga8", "bonds_angstrom": {"O253": 1.839, "O112": 1.859, "O119": 1.865, "O211": 1.891}, "bond_angles_degrees": [98.2, 105.2, 106.3, 112.2, 113.4, 121.5], "iao_charge": 1.1, "iao_charge_in_the_clean_stack": 1.08}, {"atom": "O235", "bonds_angstrom": {"Ga4": 1.839, "Ga36": 1.893, "Zn42": 1.946}, "bond_angles_degrees": [103.2, 117.0, 125.8], "iao_charge": -0.89, "iao_charge_in_the_clean_stack": -0.94}, {"atom": "Ga13", "bonds_angstrom": {"O110": 1.838, "O206": 1.923, "O107": 1.97, "O102": 1.982, "O231": 2.021}, "iao_charge": 1.02, "iao_charge_in_the_clean_stack": 1.02}, {"atom": "O222", "bonds_angstrom": {"Ga261": 1.87, "Ga36": 1.891, "Ga10": 1.953}, "bond_angles_degrees": [105.4, 113.0, 119.5], "iao_charge": -0.74, "iao_charge_in_the_clean_stack": -0.77}, {"atom": "Ga20", "bonds_angstrom": {"O197": 1.841, "O83": 1.871, "O218": 1.875, "O82": 1.946}, "bond_angles_degrees": [82.2, 98.3, 102.4, 103.6, 114.6, 151.1], "iao_charge": 1.07, "iao_charge_in_the_clean_stack": 1.07}, {"atom": "O112", "bonds_angstrom": {"Ga8": 1.859, "Ga12": 1.88, "Zn42": 1.996}, "bond_angles_degrees": [108.9, 115.2, 117.3], "iao_charge": -0.89, "iao_charge_in_the_clean_stack": -0.83}], "new_bonds_angstrom": {"Ga36–O235": 1.89, "O102–Ga261": 1.88, "O181–Ga261": 1.8, "O220–Ga261": 1.8, "O222–Ga261": 1.87}, "broken_bonds_angstrom": {"Ga8–O235": 2.87, "Ga13–O222": 2.48, "Ga20–O112": 2.58, "Ga36–O181": 4.06, "Ga36–O220": 3.43}, "largest_move_of_a_host_atom_angstrom": {"within 5 Å": 2.36, "beyond": 0.32}, "hirshfeld_spins": {"Ga36": 0.43, "Ga16": 0.09, "O69": 0.07}, "hyperfine_couplings_MHz": [{"atom": "Ga36", "isotope": "Ga-69", "isotropic": 3310.8, "principal_values": [3221.4, 3223.8, 3487.2]}, {"atom": "O235", "isotope": "O-17", "isotropic": -81.9, "principal_values": [-98.8, -73.8, -73.1]}, {"atom": "O260", "isotope": "O-17", "isotropic": -58.8, "principal_values": [-74.4, -51.1, -51.0]}, {"atom": "Ga16", "isotope": "Ga-69", "isotropic": 38.3, "principal_values": [25.9, 28.2, 60.7]}], "localised_orbitals": [{"eV": 1.42, "spin": "up", "filling": 1.0, "share_on_the_near_atoms": 0.55, "largest_shares": {"Ga36": 0.4, "O69": 0.07, "O260": 0.07, "O235": 0.06}}], "included_correction_for_periodic_images_eV": 0.23, "near_atoms_angstrom": {"Ga261": [-0.04, 0.0, -0.02], "O181": [1.08, -0.8, -1.17], "O220": [-0.36, -1.0, 1.45], "O222": [0.24, 1.83, 0.22], "O102": [-1.66, -0.06, -0.98], "Ga13": [-1.84, 1.91, -1.13], "O69": [2.52, 0.69, 1.26], "Ga36": [1.3, 1.98, 1.77], "Zn43": [2.92, 0.02, -0.63], "O107": [-0.36, 2.01, -2.43], "In39": [-0.97, -1.47, -2.64], "O206": [-2.28, 2.18, 0.72], "Ga4": [-0.01, -0.55, 3.19], "Zn52": [-3.11, -1.02, 0.06], "Ga10": [0.92, 2.9, -1.28], "In37": [-0.53, -3.13, 0.95], "O133": [2.24, 1.66, -1.85], "O235": [0.42, 1.24, 3.28], "O231": [-1.63, 3.92, -1.19], "O110": [-3.51, 2.02, -1.89], "O119": [-2.43, 1.36, 3.67], "O253": [-0.85, 4.06, 2.87], "Ga8": [-1.67, 3.01, 4.13], "Zn42": [1.27, 2.14, 4.78], "O112": [-0.44, 2.85, 5.51], "O211": [-3.26, 3.91, 4.63], "O83": [0.85, -4.93, 5.13], "Ga12": [-1.03, 2.04, 7.1], "O218": [1.66, 4.02, 7.04], "Ga20": [0.2, 5.1, 6.59], "O197": [-1.61, 5.43, 6.55], "O82": [0.59, -5.11, 8.33]}}, "change of HSE06's formation energy in a cell of twice the area, eV": -0.01, "higher_forms_without_the_electronic_search": {"r²SCAN": [{"eV_higher": 0.36, "net_spin_moment_mu_B": 1, "new_bonds_angstrom": {"Ga22–O68": 1.97, "Ga36–O235": 1.92, "O69–Ga261": 1.99, "O102–Ga261": 2.02, "O181–Ga261": 1.83, "O220–Ga261": 1.84, "O222–Ga261": 1.99}, "broken_bonds_angstrom": {"Ga8–O235": 2.81, "Ga20–O112": 2.35, "Ga22–O69": 3.17, "Ga36–O181": 4.16, "Ga36–O220": 3.45}}, {"eV_higher": 0.84, "net_spin_moment_mu_B": 1, "new_bonds_angstrom": {"In24–O222": 2.2, "Ga36–O235": 1.84, "Ga36–Ga261": 2.53, "O102–Ga261": 1.86, "O181–Ga261": 1.81, "O220–Ga261": 1.82}, "broken_bonds_angstrom": {"Ga8–O235": 2.87, "Ga13–O222": 3.04, "Ga20–O112": 2.54, "Ga36–O181": 3.62, "Ga36–O220": 3.04}}]}}, {"charge": "+1", "formation_energy_eV": {"HSE06": -2.98, "HISS": -3.7, "r²SCAN": -2.27}, "in_HSE06": {"net_spin_moment_mu_B": 0, "atoms": [{"atom": "Ga261", "bonds_angstrom": {"O220": 1.802, "O181": 1.804, "O222": 1.861, "O102": 1.892}, "bond_angles_degrees": [98.1, 102.6, 103.0, 113.2, 116.2, 119.5], "iao_charge": 1.06}, {"atom": "Ga8", "bonds_angstrom": {"O253": 1.836, "O112": 1.857, "O119": 1.863, "O211": 1.891}, "bond_angles_degrees": [99.3, 104.7, 107.1, 111.2, 112.6, 122.0], "iao_charge": 1.1, "iao_charge_in_the_clean_stack": 1.08}, {"atom": "O235", "bonds_angstrom": {"Ga4": 1.82, "Ga36": 1.911, "Zn42": 1.949}, "bond_angles_degrees": [99.6, 118.0, 129.6], "iao_charge": -0.9, "iao_charge_in_the_clean_stack": -0.94}, {"atom": "Ga13", "bonds_angstrom": {"O110": 1.844, "O206": 1.914, "O102": 1.977, "O107": 1.982, "O231": 2.02}, "iao_charge": 1.01, "iao_charge_in_the_clean_stack": 1.02}, {"atom": "O222", "bonds_angstrom": {"Ga261": 1.861, "Ga36": 1.925, "Ga10": 1.939}, "bond_angles_degrees": [104.4, 113.2, 120.2], "iao_charge": -0.74, "iao_charge_in_the_clean_stack": -0.77}, {"atom": "Ga16", "bonds_angstrom": {"O118": 1.849, "O260": 1.916, "O123": 1.943, "Ga36": 2.415}, "bond_angles_degrees": [88.0, 95.8, 99.0, 117.4, 118.6, 135.3], "iao_charge": 0.77, "iao_charge_in_the_clean_stack": 1.11}, {"atom": "O122", "bonds_angstrom": {"Ga17": 1.81, "Ga40": 1.93, "Zn47": 1.982}, "bond_angles_degrees": [88.8, 114.1, 132.1], "iao_charge": -0.9, "iao_charge_in_the_clean_stack": -0.85}, {"atom": "Ga20", "bonds_angstrom": {"O197": 1.838, "O218": 1.865, "O83": 1.876, "O82": 1.951}, "bond_angles_degrees": [82.0, 98.6, 103.2, 104.1, 113.9, 149.8], "iao_charge": 1.07, "iao_charge_in_the_clean_stack": 1.07}], "new_bonds_angstrom": {"Ga16–Ga36": 2.41, "Ga36–O235": 1.91, "O102–Ga261": 1.89, "O181–Ga261": 1.8, "O220–Ga261": 1.8, "O222–Ga261": 1.86}, "broken_bonds_angstrom": {"Ga8–O235": 2.93, "Ga13–O222": 2.47, "Ga16–O122": 2.54, "Ga20–O112": 2.61, "Ga36–O181": 4.13, "Ga36–O220": 3.45}, "largest_move_of_a_host_atom_angstrom": {"within 5 Å": 2.38, "beyond": 0.59}, "localised_orbitals": [{"eV": 1.15, "spin": "both", "filling": 1.0, "share_on_the_near_atoms": 0.41, "largest_shares": {"Ga36": 0.28, "Ga16": 0.18, "O260": 0.09, "O69": 0.07}}], "included_correction_for_periodic_images_eV": 0.06, "near_atoms_angstrom": {"Ga261": [0.0, 0.0, 0.0], "O220": [-0.35, -1.02, 1.44], "O181": [1.05, -0.82, -1.21], "O222": [0.27, 1.83, 0.21], "O102": [-1.62, -0.06, -0.97], "O69": [2.49, 0.6, 1.21], "Ga13": [-1.81, 1.9, -1.12], "Ga36": [1.34, 1.97, 1.81], "Zn43": [2.93, 0.0, -0.66], "In39": [-0.92, -1.48, -2.61], "O107": [-0.33, 1.99, -2.44], "O206": [-2.24, 2.17, 0.73], "Zn52": [-3.07, -1.03, 0.08], "Ga4": [-0.02, -0.58, 3.19], "Ga10": [0.95, 2.89, -1.26], "In37": [-0.52, -3.15, 0.95], "O133": [2.26, 1.66, -1.85], "O235": [0.41, 1.19, 3.29], "O231": [-1.62, 3.91, -1.2], "O110": [-3.48, 2.0, -1.88], "O119": [-2.43, 1.36, 3.68], "O253": [-0.9, 4.1, 2.9], "O123": [4.09, 3.13, 1.21], "Ga16": [2.72, 3.86, 2.38], "Zn42": [1.23, 2.19, 4.75], "Ga8": [-1.72, 3.02, 4.14], "O118": [2.05, -5.45, 2.02], "O260": [2.37, 3.8, 4.26], "O112": [-0.48, 2.86, 5.52], "Ga40": [-5.19, 4.09, 1.18], "O211": [-3.31, 3.89, 4.68], "O83": [0.81, -4.86, 5.15], "Zn47": [-5.08, 3.41, 3.83], "O122": [5.03, 4.84, 2.79], "Ga17": [5.15, -4.52, 3.54], "O218": [1.62, 4.05, 7.06], "Ga20": [0.18, 5.14, 6.6], "O197": [-1.63, 5.44, 6.57], "O82": [0.57, -5.07, 8.34]}}, "change of HSE06's formation energy in a cell of twice the area, eV": 0.04, "higher_forms_without_the_electronic_search": {"r²SCAN": [{"eV_higher": 0.61, "net_spin_moment_mu_B": 0, "new_bonds_angstrom": {"In24–O222": 2.16, "Ga36–O235": 1.91, "Ga36–Ga261": 2.31, "O102–Ga261": 1.91, "O181–Ga261": 1.85, "O220–Ga261": 1.86}, "broken_bonds_angstrom": {"Ga8–O235": 2.86, "Ga13–O222": 3.18, "Ga20–O112": 2.39, "Ga36–O181": 3.55, "Ga36–O220": 3.06}}, {"eV_higher": 1.39, "net_spin_moment_mu_B": 0, "new_bonds_angstrom": {"Ga1–O70": 1.95, "Ga7–O86": 1.9, "Ga10–O231": 2.07, "Ga14–O121": 1.93, "In32–In39": 2.79, "Zn43–O245": 2.08, "Zn52–O70": 2.0, "Zn54–O236": 2.19, "O102–Ga261": 1.85, "O107–Ga261": 1.86, "O181–Ga261": 1.88, "O225–Ga261": 1.87}, "broken_bonds_angstrom": {"Ga7–O107": 2.99, "Ga7–O225": 3.27, "Ga14–O115": 2.97, "In32–O70": 3.23, "In32–O192": 2.65, "In39–O70": 3.23, "In39–O102": 3.38, "In39–O181": 2.99, "Zn43–O133": 3.5, "Zn43–O181": 2.97, "Zn44–O231": 2.62, "Zn50–O96": 2.5, "Zn59–O121": 2.68, "O109–Hf147": 2.92}}, {"eV_higher": 1.76, "net_spin_moment_mu_B": 0, "new_bonds_angstrom": {"In24–O222": 2.46, "Ga36–O102": 1.96, "In39–Ga261": 2.48, "Zn52–O220": 2.13, "Zn53–O186": 2.12, "O96–Ga261": 1.91, "O110–Ga261": 1.94, "O204–Ga261": 1.89}, "broken_bonds_angstrom": {"In39–O125": 2.94, "Ga40–O123": 2.52, "Zn44–O110": 3.08, "Zn52–O96": 3.19, "Zn53–O204": 2.64}}]}}], "charges_tried_and_not_held": {"HSE06": {"0": "an electron lay in the stack's own empty states, wholly or in part"}, "r²SCAN": {"0": "an electron lay in the stack's own empty states, wholly or in part"}}, "agreement_of_the_functionals": {"formation_energies_of_one_sign": "3 of 3"}, "run_times": ["r²SCAN relaxation in our DFT code, 2 runs (260 to 261 atoms): 227 to 411 s each on 16 vCPUs (AMD EPYC, AMD EPYC 9755).", "search of the defect's forms with the learned potential PET-MAD, 2 runs (261 atoms): 402 to 846 s each on 16 vCPUs (AMD EPYC, Intel Xeon).", "r²SCAN single point with a search for lower states in our DFT code (260 atoms): 201 s on 32 vCPUs (AMD EPYC).", "r²SCAN rough single points on the proposed forms in our DFT code, 8 runs (261 atoms): 198 to 292 s each on 16 vCPUs (AMD EPYC 9755, Intel Xeon 6975P-C).", "r²SCAN relaxation in our DFT code, 24 runs (260 to 261 atoms): 14 to 44 s each on one H100.", "relaxations with a learned potential, and not DFT, 6 runs (261 atoms): 10 to 18 s each on one shared H100.", "r²SCAN single point with a search for lower states in our DFT code, 4 runs (261 atoms): 19 to 26 s each on one H100.", "HSE06 relaxation in our DFT code (260 atoms): 405 s on 32 vCPUs (AMD EPYC).", "HSE06 single point with a search for lower states in our DFT code (260 atoms): 1,134 s on 32 vCPUs (AMD EPYC).", "HSE06 relaxation in our DFT code, 8 runs (261 to 521 atoms): 22 to 139 s each on one H100.", "HSE06 single point with a search for lower states in our DFT code, 5 runs (261 atoms): 68 to 89 s each on one H100.", "HISS single point with a search for lower states in our DFT code, 3 runs (261 atoms): 71 to 91 s each on one H100.", "HISS single point with a search for lower states in our DFT code (260 atoms): 1,857 s on 32 vCPUs (Intel Xeon).", "TASK single point with a search for lower states in our DFT code, 3 runs (261 atoms): 19 s each on one H100.", "TASK single point with a search for lower states in our DFT code (260 atoms): 219 s on 32 vCPUs (AMD EPYC).", "HSE06 relaxation in our DFT code (520 atoms): 54 s on one H200."]}